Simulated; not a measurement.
{"formula": "Ca3Nb4O12F2", "space_group": "R-3m", "property": "band gap", "method": {"name": "HSE06, without phonons or spin–orbit coupling, but for the values that name the coupling", "program": "dft"}, "notes": ["HSE06's band edges were sought on its k-mesh, at points where the ground state's bands lie at or near their edges, and where its own levels pointed to a narrower gap. So a place that symmetry doesn't fix is usually taken from those bands, and is only rough.", "Coordinates of k are in the reciprocal axes of the conventional cell."], "structure": {"cell": {"a": 7.425, "c": 17.81}, "sites": [["Ca", "9d", 0.5, 0, 0.5], ["Nb", "3b", 0, 0, 0.5], ["Nb", "9e", 0.5, 0, 0], ["O", "18h", 0.1234, 0.8766, 0.6913], ["O", "18h", 0.1304, 0.8696, 0.4417], ["F", "6c", 0, 0, 0.1379]], "relaxed_in": "r²SCAN", "starting_structure": "a calculated one from the Materials Project"}, "values": {"band_gap_eV": 4.21, "gap_type": "indirect", "valence_top_at": "near k = (0.33, 0.33, 0)", "conduction_bottom_at": "Γ", "least_direct_gap_eV": 4.52, "least_direct_gap_at": "zone-boundary point k = (0.5, 0, 0.5)", "band_gap_with_spin_orbit_eV": 4.19}, "ground_state": {"method": "r²SCAN", "program": "dft", "energy_above_hull_meV_per_atom": 39, "band_gap_eV": 3.2, "magnetic_order": "none"}, "notes_on_the_results": {"notes": ["The gap with spin–orbit coupling is HSE06's, less the 0.02 eV that the coupling takes from the gap in r²SCAN on this structure.", "The remaining notes are on the crystal's structure and ground state.", "Another structure of this formula, in space group P4_332, lies 17 meV per atom below the crystal."], "on_the_method": {"known_error": "In our tests on 35 oxides of early transition metals to which it gave over 4 eV, HSE06's gap was always wider than the measured one, mostly an edge of absorption, by 1.0 eV on average."}}, "run_times": {"this_property": ["HSE06 single point with band energies (21 atoms, 3×3×3 k-mesh, bands at 5 k-points): 28 s on 16 vCPUs (AMD EPYC).", "r²SCAN+SOC single point with band energies (21 atoms, 50 k-points, with a search for the band edges over many further k-points): 17 s on 16 vCPUs (AMD EPYC).", "Together these used 12 vCPU-minutes.", "Of these, the runs added for a study of the band edges with spin–orbit coupling (methods run: r²SCAN+SOC) used 4.5 vCPU-minutes.", "A calculation may also rest on runs that weren't added for it."]}}